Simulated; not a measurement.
{"defect": "interstitial Si", "place": "1.8 Å into the amorphous SiO₂ from interface 1, Si₃N₄ under SiO₂", "stack": "SiO₂ on Si₃N₄", "series": ["interstitial Si in a stack of SiO₂ on Si₃N₄, by its depth at interface 1, Si₃N₄ under SiO₂"], "model": "The clean cell has 264 atoms and is 11.3 × 11.3 Å in the plane. It repeats 14 Å of amorphous Si₃N₄ and 12 Å of amorphous SiO₂, with no vacuum. The two glasses are one small, fully bonded network, of about 2.8 g/cm³ in the nitride and 2.3 in the oxide. 7% of the nitride's atoms are H, which its band edges and permittivity leave out. The cell is one of 48 networks that were annealed by switching bonds under a model of springs, with 11 H atoms on chosen sorts of site. The learned potential PET-MAD relaxed the lowest, and r²SCAN chose among eight for a low energy, a clean gap and a usual density. The cell was aged until 47 anneals and pushes with PET-MAD proposed nothing that r²SCAN put 0.01 eV lower. r²SCAN then relaxed its atoms and its period. A real interface has many local structures, and this is only one.", "method": "Plane-wave PAW DFT in our DFT code, with waves that fade out about a cutoff of 510 eV and end at 561, the one k-point (¼, ¼, ¼) and 0.01 eV of Gaussian smearing. The meta-GGA r²SCAN and the screened hybrid HSE06 each relaxed all the atoms, at a fixed lattice. The learned potential PET-MAD, which knows no charge, relaxed 144 starts near this site and proposed 31 forms. Rough neutral single points, and then the relaxed states' orbitals, suggested which charges could be stable with the Fermi level between about -1.6 and 5.1 eV on HSE06's scale below. No charge past ±4 was tried, nor past ±2 in a cell that differs from the clean one only by an O atom or an added H. r²SCAN relaxed the likeliest forms, and some that were built by rule, with the charge +4, +3, +2, +1, 0 or −1. In each charge that it held, it also relaxed any new form among the lowest two that another learned potential found from those forms and 32 or more distortions. That search had two rounds, whose starts and forms are counted together, repeats included. The second had more and other distortions, and handed up to twice as many forms to r²SCAN. HSE06 relaxed the lowest of them and further starts, with the charge +2, +1, 0 or −1. Each charge's lowest state was then solved again, in every functional, with a free spin and a search for lower electronic states. A charge counts only if it stays at the defect. Its periodic images are removed by this study's own solution of Komsa and Pasquarello's model, with a Gaussian charge and a fitted dipole between layers of calculated permittivity, lined up at the far atoms. As a check, HSE06 relaxed each state again in a cell of twice the area, without that search. A layer's band edges are calculated apart, in the same functional on a k-mesh, and lined up by the potential at its inner atoms. They are the bulk material's, and lack a thin layer's confinement, though a monolayer's are those of the lone sheet. A crystal's have r²SCAN's shift from spin–orbit coupling, which nothing else has, and a glass's lie in the tails of its bands. No energy has vibrations or temperature.", "known_errors": "Against 10 measured levels of dangling bonds at Si and SiC under SiO₂, HSE06 was 0.58 eV off on average (28% of the gap). That failed our check, as it did no better between like cases than predicting no change. On Si its +1/0 levels were on average 0.31 eV too low (28%), and its 0/−1 levels 0.13 eV too high (12%). On SiC those of a C adatom over a second-layer C, which may not be the measured centre, were 2.01 eV too high (62%). Against 46 measured levels of main-group defects in bulk crystals, placed in the middle of such stacks' channels, HSE06 gave a value for 43, and was 0.13 eV off on average (7% of the gap). That missed our marks, but beat predicting no change between like cases. Against 24 measured levels of transition metals placed likewise, HSE06 was 0.18 eV off on average (13% of the gap). That passed our check. Against 9 measured levels in insulators, which are less surely assigned, HSE06 gave a value for 7, and was 0.54 eV off on average (8% of the insulator's calculated gap), mostly too low. That missed our marks, but beat predicting no change between like cases. Against 36 measured valence offsets at insulators, HSE06 was 0.73 eV off on average (36% of their size), mostly too low. That missed our marks, but beat predicting no change between like cases. HSE06's isotropic hyperfine couplings were a median of 22% from 9 measured ones. That missed our marks, but beat predicting no change between like cases. This stack's HSE06 barrier for holes from amorphous Si₃N₄ into amorphous SiO₂, as a mean over its interfaces, is 0.28 eV (11%) under one laboratory's measurement. At the nitride's K centre (a dangling bond on Si with three N behind it), HSE06 had the neutral's spin on that Si, as measured, at 6 of 6 sites, and the measured negative U at 2 of 6 sites (with no value at 1). The mean of its two levels was 1.22 eV too low (27% of the gap). This is no independent check. A 4×4 k-mesh moved r²SCAN's formation energies of seven defects by up to 0.03 eV (about 1%) in a stack on Si that is 12 Å wide, and a Si vacancy's by 0.18 eV (about 5%) in one of 11 Å. The search for forms had one round unless the method says two, and it can miss a lower one, above all in a glass. After one round, a harder search put some charge over 0.1 eV lower in r²SCAN in 18 of 70 random defects, by 0.55 eV on average (19% of those formation energies) and up to 1.3. After two, a third round did so in 8 of 50 others, by 0.47 eV on average (23% of those formation energies) and up to 1.0. A state with fewer than two unpaired electrons had our DFT code's light search for lower electronic states, and its standard one lowered none of 180 such states. In 139 defects, VASP's r²SCAN levels on the same structures differed by 0.02 eV on average (0.8% of the first layer's HSE06 gap).", "notes": ["In HSE06 these atoms have left their sites in the clean stack, by up to 2.4 Å: in charge +2, Si102 and O262; in charge 0, N73 and O262. The energies and levels of such a charge include that rearrangement.", "In HSE06's charge +2 and 0 the added atom has pushed one of the stack's own over 2 Å away. The place given is the added atom's, and the trap may lie several Å from it.", "A cell of twice the area moves HSE06's energy of charge +2 by +0.27 eV, so the values aren't converged to better than that.", "The defect may have further levels in its own layer's wider gap, since a charge whose orbital lies in the bands of amorphous Si₃N₄ can't be kept on it here."], "conventions": "Edges, levels and orbitals count from each functional's own valence edge of amorphous Si₃N₄, where that layer comes nearest to the defect. A formation energy has the Fermi level there, and exchanges atoms with Si. A solid element has its r²SCAN structure, a dense k-mesh, and no spin unless it's Cr, Mn, Fe, Co or Ni. Atoms keep their numbers in the clean stack. The near atoms' places count from the defect's centre, with z across the layers. Each is at its periodic image nearest that, so a bond may cross the cell's edge. An IAO charge is an atom's charge in our DFT code's intrinsic atomic orbitals. A distortion includes any shift of whole layers against each other, which so small a cell can exaggerate.", "band_edges_eV": {"HSE06": {"amorphous Si₃N₄": {"valence": 0.0, "conduction": 4.44}, "amorphous SiO₂": {"valence": -2.41, "conduction": 5.06}}, "HISS": {"amorphous Si₃N₄": {"valence": 0.0, "conduction": 5.27}, "amorphous SiO₂": {"valence": -2.63, "conduction": 5.91}}, "TASK": {"amorphous Si₃N₄": {"valence": 0.0, "conduction": 4.51}, "amorphous SiO₂": {"valence": -2.34, "conduction": 6.16}}, "r²SCAN": {"amorphous Si₃N₄": {"valence": 0.0, "conduction": 3.55}, "amorphous SiO₂": {"valence": -2.18, "conduction": 4.18}}}, "lowest held charges as the Fermi level rises through the gap of amorphous Si₃N₄": {"HSE06": ["+2", "0"], "HISS": ["+2", "0"], "TASK": ["+2", "0"], "r²SCAN": ["+2", "0"]}, "charge_transition_levels": [{"charges": "+2/+1", "eV": {"HSE06": 1.96, "HISS": 2.35, "TASK": 1.66, "r²SCAN": 1.29}, "against amorphous Si₃N₄": {"in the gap": ["HSE06", "HISS", "TASK", "r²SCAN"]}, "in_HSE06": {"both_charges_can_be_the_lowest": false, "mass_weighted_distortion_angstrom_root_u": 23.9, "note": "The two charges differ in their bonds, so the distortion and any relaxation energy include that rebonding, which may have a barrier.", "from the edges of amorphous Si₃N₄, eV": {"over_valence": 1.96, "under_conduction": 2.48}, "from the edges of amorphous SiO₂, eV": {"over_valence": 4.37, "under_conduction": 3.1}, "eV in a cell of twice the area": 1.71}}, {"charges": "+2/0", "eV": {"HSE06": 1.65, "HISS": 2.13, "TASK": 1.03, "r²SCAN": 1.02}, "against amorphous Si₃N₄": {"in the gap": ["HSE06", "HISS", "TASK", "r²SCAN"]}, "in_HSE06": {"both_charges_can_be_the_lowest": true, "mass_weighted_distortion_angstrom_root_u": 22.7, "note": "The two charges differ in their bonds, so the distortion and any relaxation energy include that rebonding, which may have a barrier.", "from the edges of amorphous Si₃N₄, eV": {"over_valence": 1.65, "under_conduction": 2.79}, "from the edges of amorphous SiO₂, eV": {"over_valence": 4.06, "under_conduction": 3.41}, "eV in a cell of twice the area": 1.52}}, {"charges": "+1/0", "eV": {"HSE06": 1.34, "HISS": 1.91, "TASK": 0.4, "r²SCAN": 0.75}, "against amorphous Si₃N₄": {"in the gap": ["HSE06", "HISS", "TASK", "r²SCAN"]}, "in_HSE06": {"both_charges_can_be_the_lowest": false, "mass_weighted_distortion_angstrom_root_u": 16.3, "note": "The two charges differ in their bonds, so the distortion and any relaxation energy include that rebonding, which may have a barrier.", "from the edges of amorphous Si₃N₄, eV": {"over_valence": 1.34, "under_conduction": 3.1}, "from the edges of amorphous SiO₂, eV": {"over_valence": 3.75, "under_conduction": 3.72}, "at the fixed atoms of charge +1": {"vertical_level_eV": 3.05, "relaxation_energy_eV": 1.71}, "eV in a cell of twice the area": 1.33}}], "U = E(q+1) + E(q−1) − 2E(q), in eV, by q": {"+1": {"HSE06": -0.62, "HISS": -0.44, "TASK": -1.26, "r²SCAN": -0.54}}, "charge_states": [{"charge": "+2", "formation_energy_eV": {"HSE06": -1.29, "HISS": -2.22, "r²SCAN": -0.09}, "in_HSE06": {"net_spin_moment_mu_B": 0, "atoms": [{"atom": "Si265", "bonds_angstrom": {"O217": 1.632, "O220": 1.646, "N34": 1.975, "Si100": 2.35}, "bond_angles_degrees": [92.8, 99.6, 103.4, 113.1, 114.6, 131.0], "iao_charge": 1.22}, {"atom": "N23", "bonds_angstrom": {"Si102": 1.696, "Si127": 1.773, "Si173": 1.83}, "bond_angles_degrees": [117.0, 119.7, 123.0], "iao_charge": -1.11, "iao_charge_in_the_clean_stack": -1.07}, {"atom": "Si188", "bonds_angstrom": {"N62": 1.651, "N73": 1.704, "N61": 1.742, "O262": 1.902}, "bond_angles_degrees": [81.3, 82.7, 109.5, 122.8, 124.0, 124.9], "iao_charge": 1.56, "iao_charge_in_the_clean_stack": 1.48}, {"atom": "Si100", "bonds_angstrom": {"O193": 1.593, "O194": 1.627, "O200": 1.632, "Si265": 2.35}, "bond_angles_degrees": [96.9, 106.5, 107.4, 111.5, 115.3, 118.4], "iao_charge": 1.46, "iao_charge_in_the_clean_stack": 1.83}, {"atom": "O217", "bonds_angstrom": {"Si265": 1.632, "Si184": 1.643}, "bond_angles_degrees": [133.4], "iao_charge": -0.9, "iao_charge_in_the_clean_stack": -0.91}, {"atom": "Si102", "bonds_angstrom": {"O255": 1.606, "O262": 1.682, "N23": 1.696, "N61": 1.703}, "bond_angles_degrees": [89.2, 108.8, 110.3, 112.2, 116.2, 116.8], "iao_charge": 1.64, "iao_charge_in_the_clean_stack": 1.75}, {"atom": "O220", "bonds_angstrom": {"Si265": 1.646, "Si135": 1.654}, "bond_angles_degrees": [115.1], "iao_charge": -0.91, "iao_charge_in_the_clean_stack": -0.92}], "new_bonds_angstrom": {"N23–Si102": 1.7, "N34–Si265": 1.97, "Si100–Si265": 2.35, "Si188–O262": 1.9, "O217–Si265": 1.63, "O220–Si265": 1.65}, "broken_bonds_angstrom": {"N23–Si188": 3.12, "Si100–O217": 2.93, "Si102–O220": 3.78}, "largest_move_of_a_host_atom_angstrom": {"within 5 Å": 2.33, "beyond": 0.93}, "included_correction_for_periodic_images_eV": 0.55, "near_atoms_angstrom": {"Si100": [0.49, 0.05, 1.2], "O194": [0.53, 1.2, 0.06], "O200": [-1.04, -0.34, 1.6], "O246": [-2.18, 0.73, -0.36], "Si265": [1.16, -2.09, 0.49], "Si138": [-2.24, 0.7, 1.26], "Si122": [-1.56, 1.4, -1.65], "O255": [1.64, -0.99, -2.05], "O193": [1.16, 0.65, 2.51], "Si181": [0.41, 2.8, -0.3], "O220": [0.04, -2.89, -0.41], "O262": [-0.3, 0.89, -2.79], "O235": [-0.92, 2.83, -1.29], "Si102": [0.66, -0.43, -3.2], "O232": [-1.87, 2.11, 1.91], "O217": [0.97, -2.73, 1.98], "N61": [-0.74, -1.37, -3.36], "N34": [2.81, -2.7, -0.41], "N73": [-2.68, 0.88, -2.79], "Si188": [-1.63, 0.04, -3.84], "Si135": [-0.18, -4.48, -0.01], "Si184": [-0.21, -3.64, 2.68], "N23": [1.36, -0.14, -4.72], "Si127": [2.17, 1.37, -5.14], "N62": [-1.98, 0.46, -5.41], "Si173": [1.13, -1.36, -6.07]}}, "change of HSE06's formation energy in a cell of twice the area, eV": 0.27, "higher_forms_without_the_electronic_search": {"r²SCAN": [{"eV_higher": 0.46, "net_spin_moment_mu_B": 0, "new_bonds_angstrom": {"N23–Si102": 1.72, "Si184–Si265": 2.29, "O200–Si265": 1.82, "O217–Si265": 1.63, "O220–Si265": 1.63}, "broken_bonds_angstrom": {"N23–Si188": 3.31, "Si102–O220": 4.13, "Si184–O217": 3.54}}, {"eV_higher": 0.83, "net_spin_moment_mu_B": 0, "new_bonds_angstrom": {"N23–Si102": 1.7, "N34–Si265": 1.93, "Si100–O220": 1.62, "Si135–Si265": 2.39, "Si188–O262": 1.96, "O217–Si265": 1.64, "O220–Si265": 1.59}, "broken_bonds_angstrom": {"N23–Si188": 3.13, "Si100–O217": 3.16, "Si102–O220": 3.71, "Si135–O220": 3.85}}, {"eV_higher": 0.93, "net_spin_moment_mu_B": 0, "new_bonds_angstrom": {"N34–Si265": 1.75, "Si100–Si265": 2.35, "O217–Si265": 1.61, "O253–Si265": 1.86}, "broken_bonds_angstrom": {"N34–Si108": 3.23, "Si100–O217": 2.96}}, {"eV_higher": 1.47, "net_spin_moment_mu_B": 0, "new_bonds_angstrom": {"N34–Si265": 1.93, "Si100–Si265": 2.41, "O217–Si265": 1.61, "O220–Si265": 1.87}, "broken_bonds_angstrom": {"Si100–O217": 2.98}}, {"eV_higher": 2.51, "net_spin_moment_mu_B": 0, "new_bonds_angstrom": {"O194–Si265": 1.64, "O219–Si265": 2.09}, "broken_bonds_angstrom": {"Si100–O194": 3.24}}, {"eV_higher": 2.79, "net_spin_moment_mu_B": 0, "new_bonds_angstrom": {"N34–Si265": 1.85, "O255–Si265": 1.94}}, {"eV_higher": 3.27, "net_spin_moment_mu_B": 0, "new_bonds_angstrom": {"O194–Si265": 1.76, "O255–Si265": 1.99}}, {"eV_higher": 3.34, "net_spin_moment_mu_B": 0, "new_bonds_angstrom": {"N34–Si265": 1.95, "O211–Si265": 1.81}}]}}, {"charge": "+1", "formation_energy_eV": {"HSE06": 0.67, "HISS": 0.12, "r²SCAN": 1.2}, "in_HSE06": {"net_spin_moment_mu_B": 1, "atoms": [{"atom": "Si265", "bonds_angstrom": {"O194": 1.606, "O262": 1.851, "Si100": 2.309}, "bond_angles_degrees": [97.2, 99.9, 102.9], "iao_charge": 0.8}, {"atom": "Si100", "bonds_angstrom": {"O217": 1.599, "O193": 1.615, "O200": 1.619, "Si265": 2.309}, "bond_angles_degrees": [99.5, 108.6, 109.1, 112.4, 112.7, 113.6], "iao_charge": 1.5, "iao_charge_in_the_clean_stack": 1.83}, {"atom": "O194", "bonds_angstrom": {"Si265": 1.606, "Si181": 1.618}, "bond_angles_degrees": [134.7], "iao_charge": -0.88, "iao_charge_in_the_clean_stack": -0.91}], "new_bonds_angstrom": {"Si100–Si265": 2.31, "O194–Si265": 1.61, "O262–Si265": 1.85}, "broken_bonds_angstrom": {"Si100–O194": 2.97}, "largest_move_of_a_host_atom_angstrom": {"within 5 Å": 0.8, "beyond": 0.58}, "hirshfeld_spins": {"Si265": 0.55, "Si100": 0.13, "O194": 0.08}, "hyperfine_couplings_MHz": [{"atom": "Si265", "isotope": "Si-29", "isotropic": -620.8, "principal_values": [-770.5, -550.3, -541.5]}, {"atom": "Si100", "isotope": "Si-29", "isotropic": -252.0, "principal_values": [-288.2, -234.2, -233.5]}, {"atom": "O194", "isotope": "O-17", "isotropic": -15.3, "principal_values": [-45.1, -1.3, 0.4]}, {"atom": "O200", "isotope": "O-17", "isotropic": -18.4, "principal_values": [-31.4, -12.0, -11.6]}], "localised_orbitals": [{"eV": -0.28, "spin": "up", "filling": 1.0, "share_on_the_near_atoms": 0.92, "largest_shares": {"Si265": 0.48, "Si100": 0.14, "O194": 0.1}}, {"eV": 2.28, "spin": "down", "filling": 0.0, "share_on_the_near_atoms": 0.92, "largest_shares": {"Si265": 0.52, "Si100": 0.14, "O194": 0.08}}, {"eV": 4.54, "spin": "up", "filling": 0.0, "share_on_the_near_atoms": 0.78, "largest_shares": {"Si265": 0.35, "O262": 0.07, "Si100": 0.06}}], "included_correction_for_periodic_images_eV": 0.17, "near_atoms_angstrom": {"O262": [-0.06, -0.12, -1.02], "Si265": [1.22, 0.0, 0.31], "O194": [1.19, 1.58, 0.59], "Si122": [-1.3, 1.03, -1.39], "Si100": [0.06, -0.66, 2.2], "Si102": [0.22, -1.6, -1.82], "O246": [-2.38, 0.78, -0.25], "O200": [-1.52, -0.42, 1.96], "O235": [-0.48, 2.4, -1.27], "O220": [-0.2, -2.7, -0.72], "Si138": [-2.4, 0.81, 1.36], "Si181": [0.74, 2.87, -0.27], "O255": [1.78, -1.33, -2.12], "O232": [-1.66, 2.14, 1.84], "O217": [0.41, -2.19, 2.5], "O193": [0.69, 0.38, 3.27], "N61": [-0.65, -1.58, -3.24]}}, "change of HSE06's formation energy in a cell of twice the area, eV": 0.02, "higher_forms_without_the_electronic_search": {"r²SCAN": [{"eV_higher": 0.43, "net_spin_moment_mu_B": 1, "new_bonds_angstrom": {"Si100–Si265": 2.31, "O217–Si265": 1.61, "O253–Si265": 1.88}, "broken_bonds_angstrom": {"Si100–O217": 2.97}}, {"eV_higher": 0.49, "net_spin_moment_mu_B": 1, "new_bonds_angstrom": {"Si100–Si265": 2.33, "O194–Si265": 1.61, "O255–Si265": 1.64, "O262–Si265": 1.74}, "broken_bonds_angstrom": {"Si100–O194": 2.88, "Si102–O255": 3.23}}, {"eV_higher": 1.23, "net_spin_moment_mu_B": 1, "new_bonds_angstrom": {"O194–Si265": 1.59, "O262–Si265": 2.04}, "broken_bonds_angstrom": {"Si100–O194": 3.71}}, {"eV_higher": 2.16, "net_spin_moment_mu_B": 1, "new_bonds_angstrom": {"N34–Si265": 1.97, "O255–Si265": 2.03}}, {"eV_higher": 3.12, "net_spin_moment_mu_B": 1, "new_bonds_angstrom": {"N34–Si265": 1.71, "Si114–Si265": 2.31, "O211–Si265": 1.99}, "broken_bonds_angstrom": {"N34–Si114": 2.63}}]}}, {"charge": "0", "formation_energy_eV": {"HSE06": 2.01, "HISS": 2.03, "r²SCAN": 1.95}, "in_HSE06": {"net_spin_moment_mu_B": 0, "atoms": [{"atom": "Si265", "bonds_angstrom": {"O194": 1.612, "O246": 1.763, "Si100": 2.262, "Si102": 2.264}, "bond_angles_degrees": [99.5, 101.2, 102.6, 103.5, 120.2, 125.4], "iao_charge": 0.79}, {"atom": "N73", "bonds_angstrom": {"Si122": 1.567, "Si113": 1.62}, "bond_angles_degrees": [142.6], "iao_charge": -1.18, "iao_charge_in_the_clean_stack": -1.1}, {"atom": "Si188", "bonds_angstrom": {"O262": 1.647, "N62": 1.745, "N61": 1.764, "N23": 1.778}, "bond_angles_degrees": [97.0, 105.4, 106.7, 108.2, 116.7, 121.9], "iao_charge": 1.57, "iao_charge_in_the_clean_stack": 1.48}, {"atom": "Si100", "bonds_angstrom": {"O217": 1.607, "O193": 1.616, "O200": 1.64, "Si265": 2.262}, "bond_angles_degrees": [92.8, 109.3, 110.0, 112.1, 114.7, 116.3], "iao_charge": 1.47, "iao_charge_in_the_clean_stack": 1.83}, {"atom": "O194", "bonds_angstrom": {"Si265": 1.612, "Si181": 1.622}, "bond_angles_degrees": [133.4], "iao_charge": -0.9, "iao_charge_in_the_clean_stack": -0.91}, {"atom": "Si102", "bonds_angstrom": {"O255": 1.613, "O220": 1.643, "N61": 1.713, "Si265": 2.264}, "bond_angles_degrees": [96.6, 100.4, 102.9, 111.0, 119.1, 128.0], "iao_charge": 1.33, "iao_charge_in_the_clean_stack": 1.75}, {"atom": "O262", "bonds_angstrom": {"Si122": 1.638, "Si188": 1.647}, "bond_angles_degrees": [132.3], "iao_charge": -0.91, "iao_charge_in_the_clean_stack": -0.92}], "new_bonds_angstrom": {"Si100–Si265": 2.26, "Si102–Si265": 2.26, "Si188–O262": 1.65, "O194–Si265": 1.61, "O246–Si265": 1.76}, "broken_bonds_angstrom": {"N73–Si188": 3.47, "Si100–O194": 3.05, "Si102–O262": 2.83}, "largest_move_of_a_host_atom_angstrom": {"within 5 Å": 2.4, "beyond": 0.73}, "localised_orbitals": [{"eV": 4.75, "spin": "both", "filling": 0.0, "share_on_the_near_atoms": 0.86, "largest_shares": {"Si265": 0.3, "Si102": 0.12, "O246": 0.08, "Si100": 0.07}}], "included_correction_for_periodic_images_eV": -0.01, "near_atoms_angstrom": {"Si265": [0.0, 0.0, 0.0], "O194": [0.86, 1.36, 0.09], "O246": [-1.66, 0.57, -0.19], "Si100": [-0.08, -0.67, 2.16], "Si102": [0.13, -1.53, -1.66], "Si138": [-2.36, 0.76, 1.37], "O200": [-1.69, -0.4, 2.27], "Si122": [-1.61, 1.63, -1.82], "O220": [-0.31, -2.83, -0.76], "Si181": [0.54, 2.9, -0.31], "O255": [1.68, -1.36, -2.09], "O262": [-0.47, 0.99, -2.8], "O193": [0.7, 0.39, 3.09], "O235": [-0.85, 2.89, -1.16], "O217": [0.38, -2.18, 2.45], "O232": [-1.81, 2.17, 1.85], "N61": [-0.68, -1.53, -3.17], "Si188": [-0.55, -0.03, -4.09], "N73": [-3.08, 1.61, -2.36], "N23": [1.04, -0.06, -4.89], "Si113": [-4.26, 0.61, -2.84], "N62": [-1.69, 0.38, -5.35]}}, "change of HSE06's formation energy in a cell of twice the area, eV": 0.01, "higher_forms_without_the_electronic_search": {"r²SCAN": [{"eV_higher": 0.44, "net_spin_moment_mu_B": 0, "new_bonds_angstrom": {"Si100–Si265": 2.34, "O194–Si265": 1.68}, "broken_bonds_angstrom": {"Si100–O194": 2.74}}, {"eV_higher": 0.61, "net_spin_moment_mu_B": 0, "new_bonds_angstrom": {"N73–Si138": 1.85, "Si100–Si265": 2.31, "Si102–O246": 1.64, "Si188–O262": 1.62, "O194–Si265": 1.68, "O246–Si265": 2.17}, "broken_bonds_angstrom": {"N73–Si188": 3.84, "Si100–O194": 2.75, "Si102–O262": 3.21, "Si138–O246": 3.16}}, {"eV_higher": 0.91, "net_spin_moment_mu_B": 0, "new_bonds_angstrom": {"Si100–Si265": 2.34, "O217–Si265": 1.68, "O253–Si265": 2.01}, "broken_bonds_angstrom": {"Si100–O217": 2.74}}, {"eV_higher": 1.97, "net_spin_moment_mu_B": 0, "new_bonds_angstrom": {"N34–Si265": 1.76, "Si108–Si265": 2.48, "O255–Si265": 1.62}, "broken_bonds_angstrom": {"N34–Si108": 2.96, "Si108–O255": 3.1}}, {"eV_higher": 3.58, "net_spin_moment_mu_B": 0, "new_bonds_angstrom": {"N34–Si265": 1.78, "Si114–Si265": 2.3}, "broken_bonds_angstrom": {"N34–Si114": 2.51}}]}}], "to_add_to_HSE06's_formation_energies_eV": {"with Si from amorphous SiO₂ that is in equilibrium with the element O": 8.58}, "charges_tried_and_not_held": {"HSE06": {"−1": "the charge or a change of bonds went elsewhere in the stack"}, "r²SCAN": {"+4": "a hole lay in the stack's own filled states, wholly or in part", "+3": "a hole lay in the stack's own filled states, wholly or in part", "−1": "the charge or a change of bonds went elsewhere in the stack"}}, "agreement_of_the_functionals": {"formation_energies_of_one_sign": "3 of 3"}, "run_times": ["r²SCAN relaxation in our DFT code (264 atoms): 37 s on 16 vCPUs (AMD EPYC).", "search of the defect's forms with the learned potential PET-MAD, 2 runs (265 atoms): 393 to 917 s each on 16 vCPUs (AMD EPYC, Intel Xeon).", "r²SCAN single point with a search for lower states in our DFT code (264 atoms): 89 s on 16 vCPUs (AMD EPYC).", "r²SCAN rough single points on the proposed forms in our DFT code, 8 runs (265 atoms): 95 to 211 s each on 16 vCPUs (AMD EPYC 9755, Intel Xeon 6975P-C).", "r²SCAN relaxation in our DFT code, 53 runs (264 to 265 atoms): 10 to 32 s each on one H100.", "relaxations with a learned potential, and not DFT, 6 runs (265 atoms): 10 to 17 s each on one shared H100.", "r²SCAN single point with a search for lower states in our DFT code, 4 runs (265 atoms): 11 to 14 s each on one H100.", "HSE06 relaxation in our DFT code (264 atoms): 22 s on one H200.", "HSE06 single point with a search for lower states in our DFT code (264 atoms): 29 s on one H200.", "HSE06 relaxation in our DFT code, 7 runs (265 to 529 atoms): 15 to 67 s each on one H100.", "HSE06 single point with a search for lower states in our DFT code, 5 runs (265 atoms): 29 to 184 s each on one H100.", "HISS single point with a search for lower states in our DFT code, 3 runs (265 atoms): 43 to 52 s each on one H100.", "HISS single point with a search for lower states in our DFT code (264 atoms): 62 s on one H200.", "TASK single point with a search for lower states in our DFT code, 3 runs (265 atoms): 11 to 18 s each on one H100.", "TASK single point with a search for lower states in our DFT code (264 atoms): 92 s on 16 vCPUs (AMD EPYC).", "HSE06 relaxation in our DFT code (528 atoms): 490 s on 60 vCPUs (Intel Xeon)."]}